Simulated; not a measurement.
{"property": "core-level binding energies and their shifts (XPS)", "surface": "amorphous Al₂O₃ with 7.2 OH per nm²", "species": "Zr(NEtMe)4 (tetrakis(ethylmethylamido)zirconium), adsorbed whole. 1 of its N is bonded to 1 Al of the surface; its Zr is bonded to 1 O of the surface. It accepts 2 hydrogen bonds. Within the slab 1 Al–O bond opened.", "structure_from": "r²SCAN+rVV10 in our DFT code relaxed it, after a search with a learned potential. It's the lowest structure found in which the adsorbate stays whole, but the search also met a lower product of a reaction. In that functional it lies at -1.91 eV from the clean slab and the free adsorbate.", "series": ["Core levels after adsorption of compounds of Zr on amorphous Al₂O₃ with 7.2 OH per nm², changing the ligands", "Core levels after adsorption of Zr(NEtMe)4 on hydroxylated amorphous oxides, changing the oxide"], "slab": "The slab was cut from a glass that the learned potential PET-MAD-S 1.6 quenched from the melt, and that r²SCAN+rVV10 relaxed to zero stress. Its lower part is held, and carries three split water molecules. That potential placed the water, and annealed the slab, and r²SCAN+rVV10 then chose among several forms. The cell holds 2 copies of that patch, and the counts and areas in its description are for one. Here its cell has 72 Al, 122 O, 60 H, Zr, 12 C and 4 N in all, on 2.22 nm², which makes 0.45 of the added species per nm². This is one patch of 1.1 nm² of one glass, whose sites differ from each other and from other patches'. The clean face is metastable, as a rearranged form of a slab of 111 atoms lies about 1.0 eV lower in r²SCAN+rVV10.", "definition": "A binding energy is the energy that takes one electron out of that atom's core shell, with the other electrons relaxed and the nuclei held, as in the main line of an X-ray photoelectron spectrum (XPS). It counts from the clean face's vacuum level, with the substrate's own lines held where they are on the clean face, as spectra are aligned in practice. A measured spectrum counts from the sample's Fermi level, and so lies several eV lower, so it's the distances between the lines here, the substrate's included, that compare with one. A shift is this line less the other, so that a positive one is a higher binding energy. Its initial-state part is the change in the depth of the shell's Kohn–Sham level without a hole, and its final-state part is the rest, which is negative where the hole is better screened. Satellites, multiplets and vibrations are left out.", "method": "Plane-wave PAW DFT in VASP 6.6.1, in r²SCAN, HSE06 and PBEsol, all on that one structure, with a cutoff of 450 eV, real-space projectors, Gaussian smearing of 0.05 eV, the Γ point, and the Coulomb kernel cut off across the vacuum. The PAW files are Al_GW, O, H, Zr_sv, C and N_GW. Each energy is the difference of two self-consistent total energies, with and without the hole (ΔSCF). The hole is spherical and has no spin, and the rest of the core is frozen. The runs have no spin. The electron leaves the slab. Our own classical correction turns the thin slab, with a hole in every cell, into a thick solid with one hole. It treats the hole as a charge in a layered dielectric (after Komsa and Pasquarello, Phys. Rev. Lett. 110, 095505, 2013), whose permittivity is the slab's own answer to a field in r²SCAN. With a hole the bands' fillings are held, with few or no empty bands, so VASP's warnings of too few bands and of their order are expected. The energy is minimised until a step gains under 3 meV, or for at most 16 steps (twice, if those still gain over 30), in PBEsol from the ground state's orbitals, and then in each other functional from the last one's. That aims at the state which grows out of the ground state, though where the hole pulls an empty level down, electrons can drift into it. Charges are Bader's, from critic2, and count the hole's own. They're only a rough guide to a shift, since a hole makes its atom's basin swell, and the border between two atoms of one element moves easily. So a species' gain of Bader electrons overstates what the hole draws from the slab, most of all where its atom is bonded to the surface. A bond here is a distance within about 0.4 Å of the sum of two covalent radii.", "scale": "The calculation gives only differences, so each functional is made to match one measured line of each element, which no shift depends on: Zr 3d5/2 at 178.8 eV from the Fermi level in zirconium (as given by the X-Ray Data Booklet), with HSE06 made to match r²SCAN on ZrCl4 gas instead; N 1s at 405.52 eV in NH3 gas (as given by Jana and Herbert, 2023); C 1s at 290.84 eV in CH4 gas (as given by Wang and Chong, 2025); O 1s at 539.9 eV in H2O gas (as given by Ozaki et al., 2016); Al 2p3/2 at 72.7 eV from the Fermi level in aluminium (as given by Preobrajenski et al., 2021), with HSE06 made to match r²SCAN on AlCl3 gas instead. ", "known_errors": "Our lab check was on OH, water and small molecules on oxides, half of them on TiO₂. r²SCAN missed 14 measured shifts between two lines of one element in one sample by 0.30 eV on average, or 11% of their mean size (HSE06 by 0.31 eV and PBEsol by 0.29 eV), and by 1.1 at most, and had the right sign in 14 of the 14 of 0.2 eV or more. It missed 4 distances between lines of unlike elements by 0.34 eV on average, or 0.16% (HSE06 by 0.26 eV and PBEsol by 0.53 eV), and by 0.5 at most. That met our own marks. It had no case like this one, with such a species on this sort of substrate, so these values' errors may be larger. A transition metal's own line in a compound is less sure: r²SCAN missed 6 measured shifts of Ti, Cr, Fe and Co between gases by 0.45 eV on average, or 18% (HSE06 by 0.30 eV). The scale of Zr and Al is set in a metallic crystal, and carries over to other materials less well. On such scales r²SCAN's binding energies of gases were off from measurements by -0.1 to +0.1 eV for Sn, -1.2 to -0.3 eV for Ti, -1.1 to -0.3 eV for Cr, +0.3 to +0.4 eV for Fe and +0.2 to +0.9 eV for Co (at most 0.3%), and no other element was tested. A distance between such a line and another element's has that error too, and shifts between like compounds should be surer. On the molecules by which we chose the PAW files, r²SCAN's shifts differed on average from those of all-electron PySCF, whose whole core relaxes, by 0.05 eV for Zr (2%; 4 molecules; 0.05 eV in the final-state part alone), 0.04 eV for N (1%; 8 molecules; 0.02 eV in the final-state part alone), 0.05 eV for C (1%; 10 molecules; 0.03 eV in the final-state part alone), 0.03 eV for O (2%; 8 molecules; 0.05 eV in the final-state part alone) and 0.15 eV for Al (6%; 6 molecules; 0.09 eV in the final-state part alone). In tests on a few insulators and semiconductors, a line moved by 0.03 eV on average and 0.16 at most with the holes twice as far apart, at the same coverage (21 holes, in PBEsol); by 0.03 eV on average and 0.10 at most with a thicker slab (9 holes, in PBEsol); by 0.01 eV on average and 0.08 at most with a finer k-mesh (15 holes, in PBEsol); by 0.03 eV on average and 0.13 at most with a cutoff of 600 eV and exact projectors (9 holes, in r²SCAN). Between our thin slabs of one compound, the distance of the substrate's own lines from each other varies by up to about 0.4 eV (0.7 in SrTiO₃). No shift of a surface species from a free molecule was checked against measurements, and such a one also has the error of the face's vacuum level. The lines are for this coverage, and include the field of the species in the other cells. In three PBEsol tests outside metals, a quarter of the coverage moved a line by 0.14 to 0.37 eV, or 14 to 27% of the species' change to the vacuum level. A line also depends on its structure: bonds 0.02 Å shorter moved one molecule's Hf 4f by 0.22 eV.", "substrate": {"about": "Its own lines are of a hole on one atom near the clean slab's middle, which is only 5 Å under its outermost atoms, moved by their initial-state shifts to the mean of that element's atoms there.", "binding_energy_eV": {"Al 2p3/2": {"r²SCAN": 79.2, "HSE06": 79.16, "PBEsol": 78.93}, "O 1s": {"r²SCAN": 536.03, "HSE06": 535.99, "PBEsol": 536.04}}, "standard_deviation_of_those_atoms'_levels_in_r²SCAN_eV": {"Al": 0.38, "O": 0.44}, "electronic_permittivity_in_the_slab's_middle_in_r²SCAN": 2.8, "change_of_the_vacuum_level_from_the_clean_face's_in_r²SCAN_eV": -0.5}, "lines": [{"line": "Zr 3d5/2", "atom": "Zr1", "which_is": "Zr in Zr(NEtMe)4, bonded to 4 N, and to O of the surface", "atoms_like_it_with_itself": 1, "bond_lengths_ang": {"N": [2.04, 2.06, 2.08, 2.34], "surface O": [2.57]}, "height_over_the_clean_face's_outermost_heavy_atom_ang": 1.3, "binding_energy_eV": {"r²SCAN": 185.94, "HSE06": 185.97, "PBEsol": 185.6}, "shifts": [{"from": "free Zr(NEtMe)4's Zr bonded to 4 N", "eV": {"r²SCAN": 0.79, "HSE06": 0.82, "PBEsol": 0.74}, "initial-state_part_in_r²SCAN_eV": 1.44, "final-state_part_in_r²SCAN_eV": -0.65}], "in_r²SCAN": {"bader_charge_without_and_with_the_hole_e": [2.37, 2.27], "species'_gain_of_bader_electrons_with_the_hole": 0.12, "correction_for_the_hole's_images_already_included_eV": 1.98}}, {"line": "N 1s", "atom": "N2", "which_is": "N in Zr(NEtMe)4, bonded to 2 C and Zr, and to Al of the surface", "atoms_like_it_with_itself": 1, "bond_lengths_ang": {"C": [1.48, 1.48], "Zr": [2.34], "surface Al": [1.96]}, "height_over_the_clean_face's_outermost_heavy_atom_ang": 0.2, "binding_energy_eV": {"r²SCAN": 403.34, "HSE06": 403.46, "PBEsol": 403.46}, "shifts": [{"from": "free Zr(NEtMe)4's N bonded to 2 C and Zr", "eV": {"r²SCAN": 0.68, "HSE06": 0.78, "PBEsol": 0.62}, "initial-state_part_in_r²SCAN_eV": 1.19, "final-state_part_in_r²SCAN_eV": -0.51}], "in_r²SCAN": {"bader_charge_without_and_with_the_hole_e": [-1.41, -1.27], "species'_gain_of_bader_electrons_with_the_hole": 0.13, "correction_for_the_hole's_images_already_included_eV": 1.88}}, {"line": "C 1s", "atom": "C3", "which_is": "C in Zr(NEtMe)4, bonded to 3 H and N", "atoms_like_it_with_itself": 4, "bond_lengths_ang": {"H": [1.09, 1.1, 1.1], "N": [1.48]}, "height_over_the_clean_face's_outermost_heavy_atom_ang": 0.5, "binding_energy_eV": {"r²SCAN": 290.5, "HSE06": 290.56, "PBEsol": 290.44}, "shifts": [{"from": "free Zr(NEtMe)4's C bonded to 3 H and N (the mean of 4 such atoms, at 290.77 eV in r²SCAN, which lie from 290.72 to 290.89)", "eV": {"r²SCAN": -0.27, "HSE06": -0.24, "PBEsol": -0.31}, "initial-state_part_in_r²SCAN_eV": 0.56, "final-state_part_in_r²SCAN_eV": -0.83}], "in_r²SCAN": {"bader_charge_without_and_with_the_hole_e": [0.2, -0.85], "species'_gain_of_bader_electrons_with_the_hole": 0.1, "range_of_the_like_atoms'_initial-state_shifts_from_this_one_eV": [-0.34, 0.16], "correction_for_the_hole's_images_already_included_eV": 1.89}}, {"line": "N 1s", "atom": "N4", "which_is": "N in Zr(NEtMe)4, bonded to 2 C and Zr", "atoms_like_it_with_itself": 3, "bond_lengths_ang": {"C": [1.45, 1.45], "Zr": [2.04]}, "height_over_the_clean_face's_outermost_heavy_atom_ang": 3.0, "binding_energy_eV": {"r²SCAN": 402.9, "HSE06": 402.96, "PBEsol": 403.09}, "shifts": [{"from": "free Zr(NEtMe)4's N bonded to 2 C and Zr", "eV": {"r²SCAN": 0.26, "HSE06": 0.29, "PBEsol": 0.27}, "initial-state_part_in_r²SCAN_eV": 0.86, "final-state_part_in_r²SCAN_eV": -0.6}], "in_r²SCAN": {"bader_charge_without_and_with_the_hole_e": [-1.26, -1.21], "species'_gain_of_bader_electrons_with_the_hole": 0.1, "range_of_the_like_atoms'_initial-state_shifts_from_this_one_eV": [-0.18, 0.09], "correction_for_the_hole's_images_already_included_eV": 2.03}}, {"line": "C 1s", "atom": "C5", "which_is": "C in Zr(NEtMe)4, bonded to 2 H, N and C", "atoms_like_it_with_itself": 4, "bond_lengths_ang": {"H": [1.1, 1.1], "N": [1.48], "C": [1.51]}, "height_over_the_clean_face's_outermost_heavy_atom_ang": 0.8, "binding_energy_eV": {"r²SCAN": 290.72, "HSE06": 290.78, "PBEsol": 290.7}, "shifts": [{"from": "free Zr(NEtMe)4's C bonded to 2 H, N and C", "eV": {"r²SCAN": -0.05, "HSE06": -0.04, "PBEsol": -0.09}, "initial-state_part_in_r²SCAN_eV": 0.68, "final-state_part_in_r²SCAN_eV": -0.73}], "in_r²SCAN": {"bader_charge_without_and_with_the_hole_e": [0.33, -0.75], "species'_gain_of_bader_electrons_with_the_hole": 0.1, "range_of_the_like_atoms'_initial-state_shifts_from_this_one_eV": [-0.28, 0.06], "correction_for_the_hole's_images_already_included_eV": 1.89}}, {"line": "C 1s", "atom": "C6", "which_is": "C in Zr(NEtMe)4, bonded to 3 H and C", "atoms_like_it_with_itself": 1, "bond_lengths_ang": {"H": [1.09, 1.09, 1.09], "C": [1.53]}, "height_over_the_clean_face's_outermost_heavy_atom_ang": 2.6, "binding_energy_eV": {"r²SCAN": 289.71, "HSE06": 289.73, "PBEsol": 289.71}, "shifts": [{"from": "free Zr(NEtMe)4's C bonded to 3 H and C", "eV": {"r²SCAN": -0.39, "HSE06": -0.38, "PBEsol": -0.39}, "initial-state_part_in_r²SCAN_eV": 0.19, "final-state_part_in_r²SCAN_eV": -0.58}], "in_r²SCAN": {"bader_charge_without_and_with_the_hole_e": [0.03, -1.11], "species'_gain_of_bader_electrons_with_the_hole": 0.06, "correction_for_the_hole's_images_already_included_eV": 2.02}}, {"line": "C 1s", "atom": "C7", "which_is": "C in Zr(NEtMe)4, bonded to 3 H and C", "atoms_like_it_with_itself": 3, "bond_lengths_ang": {"H": [1.09, 1.09, 1.09], "C": [1.53]}, "height_over_the_clean_face's_outermost_heavy_atom_ang": 5.3, "binding_energy_eV": {"r²SCAN": 290.19, "HSE06": 290.21, "PBEsol": 290.2}, "shifts": [{"from": "free Zr(NEtMe)4's C bonded to 3 H and C", "eV": {"r²SCAN": 0.1, "HSE06": 0.11, "PBEsol": 0.12}, "initial-state_part_in_r²SCAN_eV": 0.66, "final-state_part_in_r²SCAN_eV": -0.56}], "in_r²SCAN": {"bader_charge_without_and_with_the_hole_e": [0.04, -1.08], "species'_gain_of_bader_electrons_with_the_hole": 0.08, "range_of_the_like_atoms'_initial-state_shifts_from_this_one_eV": [-0.1, 0.01], "correction_for_the_hole's_images_already_included_eV": 2.17}}, {"line": "O 1s", "atom": "O8", "which_is": "surface O bonded to H and 2 Al, and to Zr of the species", "atoms_like_it_with_itself": 1, "bond_lengths_ang": {"H": [1.0], "Al": [1.92, 1.97], "species Zr": [2.57]}, "hydrogen_bonds": ["donated to O, 1.69 Å from the H"], "height_over_the_clean_face's_outermost_heavy_atom_ang": -1.2, "binding_energy_eV": {"r²SCAN": 537.24, "HSE06": 537.23, "PBEsol": 537.17}, "shifts": [{"from": "the substrate's own line", "eV": {"r²SCAN": 1.21, "HSE06": 1.24, "PBEsol": 1.13}, "initial-state_part_in_r²SCAN_eV": 1.1, "final-state_part_in_r²SCAN_eV": 0.11}], "in_r²SCAN": {"bader_charge_without_and_with_the_hole_e": [-1.52, -0.98], "correction_for_the_hole's_images_already_included_eV": 1.8}}, {"line": "Al 2p3/2", "atom": "Al9", "which_is": "surface Al bonded to 4 O, and to N of the species", "atoms_like_it_with_itself": 1, "bond_lengths_ang": {"O": [1.83, 1.88, 1.96, 1.97], "species N": [1.96]}, "height_over_the_clean_face's_outermost_heavy_atom_ang": -1.7, "binding_energy_eV": {"r²SCAN": 79.55, "HSE06": 79.53, "PBEsol": 79.25}, "shifts": [{"from": "the substrate's own line", "eV": {"r²SCAN": 0.35, "HSE06": 0.37, "PBEsol": 0.32}, "initial-state_part_in_r²SCAN_eV": 0.45, "final-state_part_in_r²SCAN_eV": -0.1}], "in_r²SCAN": {"bader_charge_without_and_with_the_hole_e": [2.5, 2.89], "correction_for_the_hole's_images_already_included_eV": 1.77}}], "agreement_of_the_functionals": {"shifts_whose_sign_they_agree_on": 8, "shifts_whose_sign_they_disagree_on": 0, "other_shifts_within_0.1_eV_of_zero_in_one_or_more": 1, "their_mean_span": "0.06 eV, or 14% of the shifts' mean size"}, "clean_face's_top_atoms'_binding_energies_in_r²SCAN_eV": ["O bonded to H and 2 Al, 1.3 Å deep: 537.32", "O bonded to H and 2 Al, 2.4 Å deep: 537.54", "Al bonded to 5 O, 1.4 Å deep: 79.40", "Al bonded to 5 O, 3.2 Å deep: 79.84", "O bonded to H and Al, 0.0 Å deep: 536.31", "O bonded to H and Al, 0.5 Å deep: 537.19", "O bonded to H and 3 Al, 2.9 Å deep: 537.35", "Al bonded to 6 O, 2.8 Å deep: 79.67", "O bonded to 3 Al, 2.8 Å deep: 535.97", "O bonded to 3 Al, 2.8 Å deep: 536.76", "Al bonded to 4 O, 3.0 Å deep: 79.31", "O bonded to 2 Al, 2.5 Å deep: 535.84"], "structure": {"about": "In Å, with z along the outward normal. The atoms with lines are numbered, and the rest of the species and the slab's nearest atoms follow.", "cell_ang": [[14.947, 0.0, 0.0], [-0.473, 14.837, 0.0], [0.0, 0.0, 28.0]], "atoms": ["Zr1 0.00 0.00 0.00", "N2 1.17 1.73 -1.07", "C3 2.45 1.08 -0.72", "N4 0.05 1.00 1.77", "C5 1.29 3.08 -0.49", "C6 -4.15 0.05 1.32", "C7 0.26 -0.07 4.01", "O8 0.47 -0.44 -2.49", "Al9 0.65 1.46 -2.95", "C -2.78 -0.64 1.34", "N -2.01 -0.54 0.10", "C -2.59 -1.36 -0.95", "H -4.78 -0.33 0.52", "H -4.66 -0.12 2.27", "H -4.05 1.13 1.17", "H -2.94 -1.71 1.57", "H -2.19 -0.23 2.16", "H -1.93 -1.40 -1.81", "H -2.77 -2.39 -0.59", "H -3.55 -0.97 -1.31", "C 0.90 0.80 2.93", "C -0.93 2.06 1.98", "H 0.05 -1.06 3.60", "H -0.68 0.36 4.36", "H 0.92 -0.18 4.87", "H 1.17 1.78 3.36", "H 1.84 0.34 2.62", "H -1.54 1.88 2.87", "H -1.63 2.12 1.13", "H -0.46 3.04 2.09", "C -0.28 -3.60 1.61", "C 0.29 -2.97 0.35", "N 1.01 -1.71 0.56", "C 2.26 -1.91 1.26", "H -0.97 -2.91 2.10", "H 0.50 -3.86 2.32", "H -0.82 -4.51 1.35", "H 0.95 -3.70 -0.15", "H -0.53 -2.79 -0.36", "H 2.92 -1.04 1.14", "H 2.81 -2.79 0.88", "H 2.12 -2.07 2.34", "C 0.09 3.98 -0.69", "H 0.19 4.87 -0.06", "H -0.83 3.46 -0.41", "H 0.04 4.29 -1.73", "H 1.49 2.97 0.58", "H 2.17 3.58 -0.93", "H 2.59 1.08 0.37", "H 3.31 1.62 -1.14", "H 2.53 0.06 -1.10", "H 1.32 -0.93 -2.29", "O -1.17 1.67 -3.06", "H -1.76 4.64 -1.68", "O 1.03 3.17 -3.62", "Al -0.07 -1.25 -4.14", "O 2.44 1.10 -3.67", "H 2.40 -2.35 -1.06", "H -2.94 1.12 -0.78", "O 2.62 -1.94 -1.90", "H -1.99 -4.37 -1.33", "H 0.04 -3.11 -2.53", "O -1.82 -0.86 -4.04", "O 0.12 0.41 -5.03", "O -2.41 4.29 -2.30", "O -3.37 1.89 -1.18", "O -4.52 -1.15 -3.74", "O -1.35 -4.84 -1.87", "Al 2.65 2.75 -4.22", "H 5.54 3.18 -1.24", "O -0.33 -2.98 -3.41", "O -0.34 5.73 -4.05", "O 1.87 -1.60 -4.58", "Al -3.11 -2.00 -4.26", "O 5.87 2.52 -1.85"]}, "run_times": ["the ground state of a slab in VASP, in PBEsol and then r²SCAN and then HSE06, with its answer to a field (271 atoms): 5,536 s on 16 vCPUs (AMD EPYC).", "a core hole of a slab in VASP, in PBEsol and then r²SCAN and then HSE06, 9 runs (271 atoms): 3,552 to 4,583 s each on 16 vCPUs (AMD EPYC, Intel Xeon)."]}